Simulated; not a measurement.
{"defect": "a dangling bond on Si, backed by two Si and one O", "passivant": "OH", "place": "0.6 Å into the Si from interface 2, the lower (001) face of Si under Al₂O₃", "stack": "Al₂O₃ on Si(001)", "series": ["one dangling bond's passivants (at H120, a dangling bond on Si, backed by two Si and one O) in a stack of Al₂O₃ on Si(001), by the passivant", "OH on the dangling bonds in a stack of Al₂O₃ on Si(001)"], "model": "The clean cell has 255 atoms and is 10.9 × 10.9 Å in the plane. It repeats 17 Å of Si and 15 Å of amorphous Al₂O₃, with no vacuum. The cell is a periodic stack of 17 Å of Si(001), at its own r²SCAN lattice in the plane, and 15 Å of amorphous Al₂O₃, of about 3.2 g/cm³. The channel's two faces have 24 Si–O and 4 Si–H bonds, and 2 Si–Si between their own atoms. The film has just enough oxygen to close every shell. The learned potentials NEP89 and PET-MAD melted the film and cooled it over about 110 ps, with restraints that kept the faces' chosen bonds, the layers and a small dipole, and kept it from crystallising. It was chosen from several such quenches for a clean gap and a weak field in the channel, in r²SCAN. r²SCAN made and undid 12 defects in it, to let it settle, and relaxed its atoms and its period. A real interface has many local structures, and this is only one model. The disorder of so small a cell leaves a built-in field of about 0.7 V/nm in the film, in HSE06, which shifts its levels with depth.", "method": "Plane-wave PAW DFT in our DFT code, with waves that fade out about a cutoff of 510 eV and end at 561, the one k-point (¼, ¼, ¼) and 0.01 eV of Gaussian smearing. The meta-GGA r²SCAN and the screened hybrid HSE06 each relaxed all the atoms, at a fixed lattice. The learned potential PET-MAD, which knows no charge, relaxed 11 starts of the bare defect and 54 with the passivant, and proposed their forms. Rough neutral single points, and then the relaxed states' orbitals, suggested which charges could be stable with the Fermi level between about -1.6 and 2.0 eV on HSE06's scale below. No charge past ±4 was tried, nor past ±2 in a cell that differs from the clean one only by an O atom or an added H. r²SCAN relaxed the likeliest forms, and any that were built by rule, with the charge +1, 0 or −1 when bare and 0 with the passivant. In each charge that the passivated one held, it also relaxed any new form among the lowest two that another learned potential found from those forms and 32 or more distortions. For the passivated defect that search had two rounds, whose starts and forms are counted together, repeats included. The second had more and other distortions, and handed up to twice as many forms to r²SCAN. HSE06 relaxed the lowest of them, and further starts. Each charge's lowest state was then solved again with a free spin and a search for lower electronic states. A charge counts only if it stays at the defect, and its periodic images are removed by this study's own solution of Komsa and Pasquarello's model for layered dielectrics. The single points are only of the charges that HSE06 holds. So small a cell can't show a shallow level. A layer's band edges are calculated apart, in the same functional on a k-mesh, and lined up by the potential at its inner atoms. They are the bulk material's, and lack a thin layer's confinement, though a monolayer's are those of the lone sheet. A crystal's have r²SCAN's shift from spin–orbit coupling, which nothing else has, and a glass's lie in the tails of its bands. No energy has vibrations or temperature.", "known_errors": "Against 10 measured activation energies of H₂'s reaction with dangling bonds and of the H's loss, with zero-point terms, HSE06 was 0.35 eV off on average (16% of their size). That missed our marks, but beat predicting no change between like cases. The others' mean misses were: HISS 0.36 eV (17%), r²SCAN 0.39 eV (18%). At the Si and Ge of a channel, its barriers counted from H₂ in the gas were on average 0.33 eV too low (21%), and its energies to free an H atom 0.48 eV too high (18%). Some of the measured barriers count from H₂ dissolved in the oxide, which could move that first error by 0.1 eV (6%) either way. Those are all in Si, SiGe, SiC or SiO₂, and no other material's, passivant's or step's energy was checked. r²SCAN's anharmonic X–H stretches were on average 2.6% from 12 measured ones, some of them on free surfaces. That failed our check, as it did no better between like cases than predicting no change. Against 10 measured levels of dangling bonds at Si and SiC under SiO₂, HSE06 was 0.58 eV off on average (28% of the gap). That failed our check, as it did no better between like cases than predicting no change. On Si its +1/0 levels were on average 0.31 eV too low (28%), and its 0/−1 levels 0.13 eV too high (12%). On SiC those of a C adatom over a second-layer C, which may not be the measured centre, were 2.01 eV too high (62%). Against 46 measured levels of main-group defects in bulk crystals, placed in the middle of such stacks' channels, HSE06 gave a value for 43, and was 0.13 eV off on average (7% of the gap). That missed our marks, but beat predicting no change between like cases. Against 24 measured levels of transition metals placed likewise, HSE06 was 0.18 eV off on average (13% of the gap). That passed our check. Against 9 measured levels in insulators, which are less surely assigned, HSE06 gave a value for 7, and was 0.54 eV off on average (8% of the insulator's calculated gap), mostly too low. That missed our marks, but beat predicting no change between like cases. Against 36 measured valence offsets at insulators, HSE06 was 0.73 eV off on average (36% of their size), mostly too low. That missed our marks, but beat predicting no change between like cases. HSE06's isotropic hyperfine couplings were a median of 22% from 9 measured ones. That missed our marks, but beat predicting no change between like cases. This stack's HSE06 barrier for holes from Si into amorphous Al₂O₃, as a mean over its interfaces, is 0.44 eV (14%) under the median of 4 laboratories' measurements, which span 0.8 eV. This stack's HSE06 barrier for electrons from the valence edge of Si into amorphous Al₂O₃, as a mean over its interfaces, is 0.74 eV (22%) under the median of 2 laboratories' measurements. A 4×4 k-mesh moved r²SCAN's formation energies of seven defects by up to 0.03 eV (about 1%) in a stack on Si that is 12 Å wide, and a Si vacancy's by 0.18 eV (about 5%) in one of 11 Å. The search for forms had one round unless the method says two, and it can miss a lower one, above all in a glass. After one round, a harder search put some charge over 0.1 eV lower in r²SCAN in 18 of 70 random defects, by 0.55 eV on average (19% of those formation energies) and up to 1.3. After two, a third round did so in 8 of 50 others, by 0.47 eV on average (23% of those formation energies) and up to 1.0. A state with fewer than two unpaired electrons had our DFT code's light search for lower electronic states, and its standard one lowered none of 180 such states. In 139 defects, VASP's r²SCAN levels on the same structures differed by 0.02 eV on average (0.8% of the first layer's HSE06 gap). In 73 cases drawn at random, a wider search from another seed found a passivated form over 0.1 eV lower in r²SCAN for 21, by up to 3.44 eV (74% of its binding energy). In 69 cases, VASP's r²SCAN binding energy on the same structures differed by 0.03 eV on average (0.5%).", "notes": ["The stack was built round an H atom at this site, so a larger passivant may have less room than one that was there as the insulator grew.", "In each charge the search preferred forms in which the passivant stays as a cap on that atom. One with other bonds can be lower.", "In HSE06 the passivant isn't only a cap, as it also bonds to other atoms: in charge 0, Al145. Such a charge's energies aren't those of one bond.", "Bare: In charge 0 the atoms ended in different forms in HSE06 and r²SCAN, so part of their difference is one of structure.", "With the passivant: No other charge was run, as no form had an orbital at the defect that could take one in that range. This cell can't show a shallow level.", "With the passivant: The defect may have further levels in its own layer's wider gap, since a charge whose orbital lies in the bands of Si can't be kept on it here."], "conventions": "Edges, levels and orbitals count from each functional's own valence edge of Si, where that layer comes nearest to the bare defect. A built-in field makes that edge vary with depth, which moves any energy that changes the charge. A binding energy is what it takes to remove the passivant, and a reaction energy is negative where passivation gives energy off. An energy at an edge or at mid-gap has the Fermi level there in Si, and each defect in its lowest held charge. Atoms keep their numbers in the clean stack, added ones follow those, and z runs across the layers. Each near atom is at its periodic image nearest the defect, so a bond may cross the cell's edge. An IAO charge is an atom's charge in our DFT code's intrinsic atomic orbitals.", "band_edges_eV": {"HSE06": {"Si": {"valence": 0.0, "conduction": 1.13}, "amorphous Al₂O₃": {"valence": -3.43, "conduction": 2.01}}, "HISS": {"Si": {"valence": 0.0, "conduction": 1.41}, "amorphous Al₂O₃": {"valence": -3.88, "conduction": 2.63}}, "TASK": {"Si": {"valence": 0.0, "conduction": 1.0}, "amorphous Al₂O₃": {"valence": -3.11, "conduction": 3.01}}, "r²SCAN": {"Si": {"valence": 0.0, "conduction": 0.76}, "amorphous Al₂O₃": {"valence": -2.83, "conduction": 1.54}}, "G₀W₀ from HSE06, in the bulk crystal, on HSE06's scale, with no like correction to the defect's levels": {"known_error": "G₀W₀'s edges aren't shown to be better than the hybrids'. It has no vertex terms or vibrations, its gap of Si is 1.41 eV, or 26% over the 1.12 measured at room temperature, and a start from r²SCAN made seven crystals' gaps 6 to 15% narrower.", "Si": {"valence": -0.55, "conduction": 0.86}}}, "binding_energy_eV": {"against a free OH radical": {"with both in charge 0": {"HSE06": 5.1, "HISS": 5.19, "r²SCAN": 5.22}, "at the valence edge": {"HSE06": 4.8, "HISS": 4.79, "r²SCAN": 5.22}, "at mid-gap": {"HSE06": 5.05, "HISS": 5.19, "r²SCAN": 5.12}, "at the conduction edge": {"HSE06": 4.48, "HISS": 4.56, "r²SCAN": 4.74}}}, "reaction_energy_at_mid-gap_eV": {"exchanging atoms with O₂ molecules and H₂ molecules": {"HSE06": -4.66, "HISS": -4.96, "r²SCAN": -4.67}, "from H₂O, giving off 1/2 H₂": {"HSE06": -2.04, "HISS": -2.2, "r²SCAN": -2.19}}, "effect on the gap of Si": {"bare, it has a deep level in the gap; with the passivant, it is neutral across the gap": ["HSE06", "HISS", "r²SCAN"]}, "lowest_held_charges_as_the_Fermi_level_rises_through_that_gap": {"bare": {"HSE06": ["+1", "0", "−1"], "HISS": ["+1", "0", "−1"], "TASK": ["+1", "0", "−1"], "r²SCAN": ["0", "−1"]}, "passivated": {"HSE06": ["0"], "HISS": ["0"], "r²SCAN": ["0"]}}, "charge_transition_levels_eV": {"bare": {"+1/0": {"HSE06": 0.31, "HISS": 0.41, "TASK": 0.02, "r²SCAN": 0.0}, "0/−1": {"r²SCAN": 0.28}}, "passivated": "No deep level was found."}, "agreement_of_the_functionals": {"spread_of_the_binding_energy_at_mid-gap": "0.14 eV, or 3% of HSE06's binding energy", "all_give_the_reaction_with_the_elements_one_sign": true, "all_give_one_effect_on_the_gap": true}, "bare_at_mid-gap_in_HSE06": [{"charge": "−1", "net_spin_moment_mu_B": 0, "atoms": [{"atom": "Si2", "bonds_angstrom": {"O116": 1.956, "Si10": 2.356, "Si9": 2.423}, "bond_angles_degrees": [99.6, 102.7, 105.2], "iao_charge": 0.13, "iao_charge_in_the_clean_stack": 0.67}, {"atom": "Al132", "bonds_angstrom": {"O236": 1.829, "O164": 1.852, "O178": 1.899, "O198": 1.911, "O201": 1.945}, "iao_charge": 1.3, "iao_charge_in_the_clean_stack": 1.29}, {"atom": "O186", "bonds_angstrom": {"Al212": 1.76, "Al174": 1.781, "Al168": 2.15}, "bond_angles_degrees": [87.3, 110.5, 162.2], "iao_charge": -0.9, "iao_charge_in_the_clean_stack": -0.9}, {"atom": "O152", "bonds_angstrom": {"Al145": 1.751, "Al162": 1.832, "Al172": 1.845}, "bond_angles_degrees": [94.4, 109.8, 142.2], "iao_charge": -0.91, "iao_charge_in_the_clean_stack": -0.87}, {"atom": "Al253", "bonds_angstrom": {"O247": 1.76, "O165": 1.81, "O147": 1.823, "O116": 1.871}, "bond_angles_degrees": [91.1, 101.3, 113.8, 115.8, 115.8, 119.9], "iao_charge": 1.35, "iao_charge_in_the_clean_stack": 1.37}, {"atom": "O227", "bonds_angstrom": {"Al181": 1.768, "Al226": 1.775, "Al162": 1.941}, "bond_angles_degrees": [105.8, 115.3, 135.6], "iao_charge": -0.9, "iao_charge_in_the_clean_stack": -0.88}], "new_bonds_angstrom": {"O116–Al253": 1.87}, "broken_bonds_angstrom": {"Al132–O186": 2.41, "O152–Al253": 2.95, "O227–Al253": 3.24}, "largest_move_of_a_host_atom_angstrom": {"within 5 Å": 1.01, "beyond": 0.24}, "localised_orbitals": [{"eV": -0.06, "spin": "both", "filling": 1.0, "share_on_the_near_atoms": 0.75, "largest_shares": {"Si2": 0.41, "Si10": 0.1, "Si9": 0.06}}], "included_correction_for_periodic_images_eV": -0.04}], "passivated_in_HSE06": [{"charge": "0", "net_spin_moment_mu_B": 0, "atoms": [{"atom": "O256", "bonds_angstrom": {"H257": 0.966, "Si2": 1.747, "Al145": 2.189}, "bond_angles_degrees": [111.9, 113.5, 134.7], "iao_charge": -0.75}, {"atom": "H257", "bonds_angstrom": {"O256": 0.966}, "iao_charge": 0.42}, {"atom": "Si2", "bonds_angstrom": {"O116": 1.645, "O256": 1.747, "Si10": 2.344, "Si9": 2.358}, "bond_angles_degrees": [105.4, 108.0, 109.6, 110.1, 110.5, 113.1], "iao_charge": 1.01, "iao_charge_in_the_clean_stack": 0.67}], "new_bonds_angstrom": {"Si2–O256": 1.75, "Al145–O256": 2.19, "O256–H257": 0.97}, "largest_move_of_a_host_atom_angstrom": {"within 5 Å": 0.38, "beyond": 0.18}, "included_correction_for_periodic_images_eV": -0.01, "near_atoms_angstrom": {"O256": [-0.04, -0.23, -0.49], "H257": [0.9, -0.37, -0.33], "Si2": [-0.86, 0.6, 0.81], "O116": [-1.93, 1.73, 0.28], "Al145": [-0.66, -1.03, -2.43], "O147": [-2.0, 0.11, -1.88], "Si10": [0.7, 1.79, 2.1], "Si9": [-2.02, -0.95, 2.15], "O217": [1.03, -1.37, -2.85], "O125": [2.06, 2.84, -0.69], "O123": [2.22, -2.74, -0.83], "O179": [2.16, 1.06, -2.74], "Al253": [-1.6, 1.51, -2.97], "O152": [-0.64, 0.14, -3.88], "Si5": [2.58, -2.96, 0.73], "O176": [-1.59, -2.53, -2.67], "O124": [4.0, 0.42, -0.54], "Si13": [3.45, -1.15, 2.06], "Si3": [-3.16, 2.79, 0.74], "Al160": [2.0, -2.88, -2.56], "Si20": [-0.7, 3.12, 3.47]}}], "hydrogen's_vibrations_in_r²SCAN": {"charge": "0", "stretches_with_only_that_bond's_atoms_moving_per_cm": [{"bond": "O256–H257", "length_angstrom": 0.97, "with_H": {"harmonic": 3690, "anharmonic_fundamental": 3513}, "with_D": {"harmonic": 2686, "anharmonic_fundamental": 2592}}]}, "run_times": ["r²SCAN relaxation in our DFT code, 16 runs (254 to 256 atoms): 63 to 571 s each on 16 vCPUs (AMD EPYC, AMD EPYC 9755, Intel Xeon, Intel Xeon Platinum 8488C).", "search of the defect's forms with the learned potential PET-MAD, 3 runs (254 to 256 atoms): 393 to 581 s each on 16 vCPUs (AMD EPYC).", "r²SCAN single point with a search for lower states in our DFT code, 5 runs (254 to 256 atoms): 123 to 376 s each on 16 vCPUs (AMD EPYC, Intel Xeon, Intel Xeon 6975P-C).", "r²SCAN rough single points on the proposed forms in our DFT code, 4 runs (254 to 256 atoms): 27 to 103 s each on 16 vCPUs (AMD EPYC, Intel Xeon).", "HSE06 relaxation in our DFT code, 2 runs (255 to 256 atoms): 289 to 669 s each on 16 vCPUs (AMD EPYC, AMD EPYC 9755).", "HSE06 single point with a search for lower states in our DFT code, 2 runs (255 to 256 atoms): 433 to 1,049 s each on 32 vCPUs (AMD EPYC, Intel Xeon).", "HSE06 relaxation in our DFT code, 4 runs (254 atoms): 17 to 23 s each on one H200.", "HSE06 single point with a search for lower states in our DFT code, 3 runs (254 atoms): 29 to 40 s each on one H200.", "HISS single point with a search for lower states in our DFT code, 3 runs (254 atoms): 46 to 69 s each on one H200.", "HISS single point with a search for lower states in our DFT code, 2 runs (255 to 256 atoms): 512 to 1,601 s each on 32 vCPUs (AMD EPYC, Intel Xeon).", "TASK single point with a search for lower states in our DFT code, 4 runs (254 to 255 atoms): 87 to 234 s each on 16 vCPUs (AMD EPYC, Intel Xeon).", "relaxations with a learned potential, and not DFT, 2 runs (256 atoms): 9 to 13 s each on one shared H100.", "r²SCAN displacements of hydrogen in our DFT code (256 atoms): 409 s on 16 vCPUs (Intel Xeon)."]}